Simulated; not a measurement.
{"property": "hyperfine couplings of a paramagnetic defect, as ESR and ENDOR would see them", "host": "monoclinic ZrO₂", "formula": "ZrO2", "defect": "Al on a site of Zr next to an interstitial H", "symbol": "Al_Zr–H_i", "charge": 1, "spin_S": "1/2", "method": "Every coupling is calculated by DFT, and not measured, in the plane-wave PAW program VASP 6.6.1 (a patched build), with the tensors as in Szász, Hornos, Marsman and Gali (Phys. Rev. B 88, 075202). Each is under its method's name: the screened hybrid HSE06; DD-PBE0, an unscreened hybrid with a share of 1/ε∞ = 0.206 of exact exchange (with ε∞ from r²SCAN in our DFT code); the meta-GGA r²SCAN; or the GGA PBEsol. With less exact exchange a trapped carrier tends to spread further. The cell has 144 sites, on r²SCAN's lattice from our DFT code, with the Γ point alone, a cutoff of 400 eV and the PAW files Al_GW, H, O and Zr_sv_GW. The starting structure and the spin came from an earlier search over sites, shapes and spins, in r²SCAN and HSE06 in our DFT code. HSE06 relaxed it at that spin, aiming at forces under 0.05 eV/Å. Each method was then made self-consistent at that one structure and spin, from HSE06's orbitals. The contact term includes VASP's perturbative term for the core's polarisation at O, which VASP finds with a GGA's potential in every method. It leaves out the frozen core's polarisation at Al and Zr. The calculation is scalar-relativistic, with no spin–orbit coupling, and so has no g shift and no orbital term. It has no vibrations either. Nuclear spins, moments and abundances are from EasySpin's table, after Stone (IAEA INDC(NDS)-0658 and 0650).", "lab_check": "For nuclei other than transition-metal guests' own, the method passed its check against 73 measured couplings of 45 centres: HSE06's median error in a coupling's size was 7%, with 65 within 30%. DD-PBE0's was 7%, r²SCAN's 10% and PBEsol's 19%. HSE06's median error in 16 measured quadrupole couplings' sizes was 8%, and 58 of 71 centres had the point group of their source's model. Signs weren't checked, and many of the measured values were read from abstracts or from others' tables. Another 8 measured centres have no finished calculation.", "known_error": "In tests in HSE06 on a few centres, the largest coupling of the atom with the most spin changed by up to 7% in a cell twice as large (5 centres, in SiC, AlN, Si₃N₄ and HfO₂), by up to 3% with a higher cutoff and finer grids (9 centres), and by under 1% when relaxed further (10). In the first two of those tests, weaker couplings changed by up to 11% and 6%. All of those were at the Γ point. For five more centres in smaller cells of InGaZnO₄, In₂O₃ and ZnO, three of them at a mean-value point, the higher cutoff and finer grids changed none by over 4%. In narrower gaps the spin reaches further, and the errors are larger: for Se⁺ in Si, in PBEsol, 512 sites on a mesh changed the nearest Si's coupling by about 20%, and a weaker one by over a factor of two. Each PAW file was tested on a few small radicals or free ions, against all-electron X2C in PySCF in the same functional, with the coupling's operator by our own code. Each isotope below has VASP's error in a for the worst test with s-like spin, and for the worst with pure p or d spin, whose a comes from polarisation alone, where there was such a test. Those errors are percentages of the all-electron HSE06 value, and a positive one lies on the side away from zero. With p or d spin, much of r²SCAN's and PBEsol's difference from HSE06 in a is this error in the core's treatment, so b and the atoms' spins compare the functionals more fairly. The field gradients weren't tested in that way. Quadrupole couplings of B, Zn, Ga, Ge and In may be somewhat off. Searching 61 defects again, with three times the random moves, found a lower state at 7 of their 183 stable charges (4%).", "definitions": "Couplings are for H = S·A·I, with the state's whole spin S, and include the sign of the isotope's magnetic moment. The isotropic part a is the contact term. The axial part b is half of the dipolar principal value of largest size, so an axial tensor has a + 2b along its axis and a − b across it. At g = 2, 28.0 MHz splits a line by 1 mT. Vzz is the electric field gradient's principal value of largest size, and η is |Vxx − Vyy|/|Vzz|. In the methods other than HSE06, b and Vzz are from the principal values whose axes lie nearest to HSE06's. An atom's spin is the net spin, in electrons, of all the space that is nearer to it than to any other atom, so a vacancy's is shared among its neighbours. The parts by angular momentum are those within its PAW sphere, which misses much of a diffuse orbital and can take in some of a neighbour's. Places are in Å from the defect's middle. They and the axes are in the Cartesian frame of the primitive cell below. A small v is a vacancy.", "notes": ["The search met a lower state, at this charge or another, in which the host had rearranged further or another defect had formed. That state wasn't taken as a start.", "The quadrupole coupling of Al may be somewhat too small, through its PAW file.", "A small a of Zr is rough, and wasn't used in finding the point group. The couplings were calculated with VASP's fine grid doubled. "], "structure_in_HSE06": {"in_words": "One Al lies 0.44 Å from a 7-fold site of Zr, with 6 O at 1.88 to 2.17 Å and 1 H at 2.27 Å. One H lies between the sites, with 1 O at 0.97 Å. Those two atoms are 2.27 Å apart.", "atoms_as_element_x_y_z_spin": ["Al 0.80 0.36 -0.73 0.00", "H -0.80 -0.36 0.73 0.00", "O -0.31 -1.13 0.40 0.01", "O -0.86 1.24 -0.68 0.00", "O 0.04 -0.47 -2.26 0.00", "O 1.83 1.68 -1.62 0.00", "O 2.23 -0.90 -1.19 0.02", "O 1.52 1.25 0.89 0.12", "O -0.87 -0.57 3.01 0.00", "O -3.21 -0.93 1.30 0.00", "Zr 0.33 -2.09 2.36 -0.01", "Zr -2.19 -2.51 0.04 0.00", "O -1.36 2.01 1.95 0.00", "Zr -2.60 0.57 2.73 0.00", "O -2.80 -1.00 -1.32 0.00", "O 2.10 -1.08 1.50 0.77"]}, "spin_on_all_atoms_by_element": {"HSE06": {"Al": 0.0, "H": 0.0, "O": 1.04, "Zr": -0.04}, "DD-PBE0": {"Al": 0.0, "H": 0.0, "O": 1.04, "Zr": -0.03}, "r²SCAN": {"Al": 0.0, "H": 0.0, "O": 1.04, "Zr": -0.04}, "PBEsol": {"Al": 0.0, "H": 0.0, "O": 1.02, "Zr": -0.02}}, "isotopes": {"¹H": {"I": "1/2", "γ/2π_MHz/T": 42.577, "natural_abundance_percent": 99.9885, "tests_on_radicals": {"with s-like spin": {"all_electron_a_in_HSE06_MHz": 1440, "VASP's_error_percent": {"HSE06": 0, "r²SCAN": 1, "PBEsol": 0}}}}, "²⁷Al": {"I": "5/2", "γ/2π_MHz/T": 11.103, "Q_barn": 0.1466, "natural_abundance_percent": 100.0, "tests_on_radicals": {"with s-like spin": {"all_electron_a_in_HSE06_MHz": 640, "VASP's_error_percent": {"HSE06": -1, "r²SCAN": -5, "PBEsol": 0}}, "with pure p spin": {"all_electron_a_in_HSE06_MHz": -118, "VASP's_error_percent": {"HSE06": 4, "r²SCAN": 11, "PBEsol": -4}}, "VASP's_error_in_b_in_HSE06_percent": 0}}, "¹⁷O": {"I": "5/2", "γ/2π_MHz/T": -5.774, "Q_barn": -0.0256, "natural_abundance_percent": 0.038, "tests_on_radicals": {"with s-like spin": {"all_electron_a_in_HSE06_MHz": -275, "VASP's_error_percent": {"HSE06": 3, "r²SCAN": 15, "PBEsol": 6}}, "with pure p spin": {"all_electron_a_in_HSE06_MHz": -58.8, "VASP's_error_percent": {"HSE06": 5, "r²SCAN": 69, "PBEsol": 19}}, "VASP's_error_in_b_in_HSE06_percent": 2}}, "⁹¹Zr": {"I": "5/2", "γ/2π_MHz/T": -3.975, "Q_barn": -0.176, "natural_abundance_percent": 11.22, "tests_on_radicals": {"with pure d spin": {"all_electron_a_in_HSE06_MHz": 241, "VASP's_error_percent": {"HSE06": 16, "r²SCAN": 58}}, "with s-like spin": {"all_electron_a_in_HSE06_MHz": -255, "VASP's_error_percent": {"HSE06": -12, "r²SCAN": -9, "PBEsol": -10}}, "VASP's_error_in_b_in_HSE06_percent": 0}}}, "about_the_shells": "No symmetry was imposed on the runs. The approximate point group has those of the crystal's operations that keep the nearby atoms within 0.07 Å (0.2 Å in a flexible network, if its bonds match), and the main spins and their couplings within 15%, in HSE06 or on a mesh if one was run. Spins and tensors are averaged over it, since the supercell and its k-point often have less symmetry than the defect. Where they split like nuclei by more than that, the group found is too low. A shell is the nuclei of one element that lie about as far from the defect's middle and whose principal values match within about 5% of the largest, by symmetry or by chance. Its values are their mean, and its place, neighbours and axis are those of one of them. Only the defect's own atoms, those with the most spin and the most strongly coupled are given, and none that lies nearly as close to the defect's image in the next cell. The values are for one frozen structure, whose spin can be gathered on fewer atoms than ESR finds. A real centre that hops or tunnels between like distortions shows their average, and one on another of the host's sites may differ.", "approximate_point_group": "C1", "shells": [{"nucleus": "¹H", "count": 1, "role": "the defect's own", "place_Å": "-0.80 -0.36 0.73", "from_the_nearest_atom_with_the_most_spin_Å": 3.08, "neighbours": "1 O at 0.97 Å", "spin_on_each_atom": {"HSE06": 0.0, "DD-PBE0": 0.0, "r²SCAN": 0.001, "PBEsol": 0.001}, "isotropic_a_MHz": {"HSE06": -0.76, "DD-PBE0": -0.72, "r²SCAN": -0.96, "PBEsol": -0.77}, "axial_b_MHz": {"HSE06": 2.22, "DD-PBE0": 2.15, "r²SCAN": 2.0, "PBEsol": 1.68}, "principal_values_in_HSE06_MHz": [-4.29, 3.67, -1.65], "axis_of_b_in_HSE06": "0.95 -0.28 0.14"}, {"nucleus": "²⁷Al", "count": 1, "role": "the defect's own", "place_Å": "0.80 0.36 -0.73", "from_the_nearest_atom_with_the_most_spin_Å": 2.95, "neighbours": "6 O at 1.88 to 2.17 Å", "spin_on_each_atom": {"HSE06": -0.003, "DD-PBE0": -0.003, "r²SCAN": -0.003, "PBEsol": -0.002}, "spin_in_its_sphere_in_HSE06": {"p": -0.001, "d": -0.001}, "isotropic_a_MHz": {"HSE06": -1.44, "DD-PBE0": -1.11, "r²SCAN": -0.95, "PBEsol": -0.03}, "axial_b_MHz": {"HSE06": 0.55, "DD-PBE0": 0.54, "r²SCAN": 0.51, "PBEsol": 0.42}, "principal_values_in_HSE06_MHz": [-2.13, -1.84, -0.34], "axis_of_b_in_HSE06": "0.47 -0.45 0.76", "quadrupole_coupling_eQVzz/h_MHz": {"HSE06": 6.95, "DD-PBE0": 6.9, "r²SCAN": 6.6, "PBEsol": 6.62}, "η_in_HSE06": 0.24}, {"nucleus": "¹⁷O", "count": 1, "role": "the one with the most spin in HSE06", "place_Å": "2.10 -1.08 1.50", "neighbours": "3 Zr at 2.14 to 2.23 Å", "spin_on_each_atom": {"HSE06": 0.77, "DD-PBE0": 0.743, "r²SCAN": 0.683, "PBEsol": 0.551}, "spin_in_its_sphere_in_HSE06": {"s": 0.012, "p": 0.636}, "isotropic_a_MHz": {"HSE06": -51.9, "DD-PBE0": -47.0, "r²SCAN": -89.1, "PBEsol": -26.0}, "core's_part_of_a_in_HSE06_MHz": 102, "axial_b_MHz": {"HSE06": -118, "DD-PBE0": -115, "r²SCAN": -106, "PBEsol": -83.8}, "principal_values_in_HSE06_MHz": [-288, 66.7, 66.0], "axis_of_b_in_HSE06": "0.46 -0.60 0.66", "quadrupole_coupling_eQVzz/h_MHz": {"HSE06": -12.6, "DD-PBE0": -12.2, "r²SCAN": -10.9, "PBEsol": -7.89}, "η_in_HSE06": 0.03}, {"nucleus": "¹⁷O", "count": 1, "place_Å": "1.52 1.25 0.89", "from_the_nearest_atom_with_the_most_spin_Å": 2.47, "neighbours": "1 Al at 1.98 Å and 3 Zr at 2.22 to 2.70 Å", "spin_on_each_atom": {"HSE06": 0.12, "DD-PBE0": 0.13, "r²SCAN": 0.142, "PBEsol": 0.156}, "spin_in_its_sphere_in_HSE06": {"s": 0.004, "p": 0.105}, "isotropic_a_MHz": {"HSE06": -21.6, "DD-PBE0": -20.4, "r²SCAN": -26.7, "PBEsol": -14.3}, "core's_part_of_a_in_HSE06_MHz": 17.0, "axial_b_MHz": {"HSE06": -20.0, "DD-PBE0": -21.4, "r²SCAN": -22.9, "PBEsol": -23.7}, "principal_values_in_HSE06_MHz": [-61.6, -1.67, -1.52], "axis_of_b_in_HSE06": "-0.25 0.93 -0.25", "quadrupole_coupling_eQVzz/h_MHz": {"HSE06": -2.14, "DD-PBE0": -2.22, "r²SCAN": -2.24, "PBEsol": -2.2}, "η_in_HSE06": 0.94}, {"nucleus": "¹⁷O", "count": 1, "place_Å": "3.75 -3.13 1.96", "from_the_nearest_atom_with_the_most_spin_Å": 2.67, "neighbours": "3 Zr at 2.05 to 2.17 Å", "spin_on_each_atom": {"HSE06": 0.06, "DD-PBE0": 0.065, "r²SCAN": 0.078, "PBEsol": 0.096}, "spin_in_its_sphere_in_HSE06": {"s": 0.002, "p": 0.054}, "isotropic_a_MHz": {"HSE06": -9.33, "DD-PBE0": -8.79, "r²SCAN": -12.8, "PBEsol": -6.51}, "core's_part_of_a_in_HSE06_MHz": 8.76, "axial_b_MHz": {"HSE06": -10.5, "DD-PBE0": -11.2, "r²SCAN": -12.9, "PBEsol": -14.9}, "principal_values_in_HSE06_MHz": [-30.2, 1.25, 1.0], "axis_of_b_in_HSE06": "-0.65 0.76 0.02", "quadrupole_coupling_eQVzz/h_MHz": {"HSE06": -0.6, "DD-PBE0": -0.67, "r²SCAN": -0.87, "PBEsol": -1.15}, "η_in_HSE06": 0.86}, {"nucleus": "⁹¹Zr", "count": 1, "place_Å": "2.61 0.60 2.72", "from_the_nearest_atom_with_the_most_spin_Å": 2.14, "neighbours": "7 O at 2.02 to 2.33 Å", "spin_on_each_atom": {"HSE06": -0.016, "DD-PBE0": -0.016, "r²SCAN": -0.015, "PBEsol": -0.011}, "spin_in_its_sphere_in_HSE06": {"s": -0.003, "p": -0.001, "d": -0.012}, "isotropic_a_MHz": {"HSE06": 13.1, "DD-PBE0": 12.2, "r²SCAN": 11.7, "PBEsol": 9.99}, "axial_b_MHz": {"HSE06": -0.55, "DD-PBE0": -0.48, "r²SCAN": -0.32, "PBEsol": 0.16}, "principal_values_in_HSE06_MHz": [14.1, 13.2, 12.0], "quadrupole_coupling_eQVzz/h_MHz": {"HSE06": -27.5, "DD-PBE0": -27.6, "r²SCAN": -27.7, "PBEsol": -28.0}, "η_in_HSE06": 0.16}, {"nucleus": "¹⁷O", "count": 1, "place_Å": "1.46 -1.01 3.96", "from_the_nearest_atom_with_the_most_spin_Å": 2.54, "neighbours": "4 Zr at 2.15 to 2.33 Å", "spin_on_each_atom": {"HSE06": 0.021, "DD-PBE0": 0.022, "r²SCAN": 0.026, "PBEsol": 0.03}, "spin_in_its_sphere_in_HSE06": {"s": 0.001, "p": 0.02}, "isotropic_a_MHz": {"HSE06": -5.75, "DD-PBE0": -5.54, "r²SCAN": -6.74, "PBEsol": -4.72}, "core's_part_of_a_in_HSE06_MHz": 3.14, "axial_b_MHz": {"HSE06": -4.11, "DD-PBE0": -4.27, "r²SCAN": -4.83, "PBEsol": -5.09}, "principal_values_in_HSE06_MHz": [-14.0, -1.66, -1.62], "axis_of_b_in_HSE06": "-0.50 0.25 0.83", "quadrupole_coupling_eQVzz/h_MHz": {"HSE06": -0.82, "DD-PBE0": -0.83, "r²SCAN": -0.85, "PBEsol": -0.83}, "η_in_HSE06": 0.74}, {"nucleus": "¹⁷O", "count": 1, "place_Å": "2.23 -0.90 -1.19", "from_the_nearest_atom_with_the_most_spin_Å": 2.7, "neighbours": "1 Al at 1.96 Å and 3 Zr at 2.14 to 2.34 Å", "spin_on_each_atom": {"HSE06": 0.024, "DD-PBE0": 0.026, "r²SCAN": 0.032, "PBEsol": 0.041}, "spin_in_its_sphere_in_HSE06": {"s": 0.001, "p": 0.022}, "isotropic_a_MHz": {"HSE06": -3.8, "DD-PBE0": -3.49, "r²SCAN": -5.11, "PBEsol": -2.75}, "core's_part_of_a_in_HSE06_MHz": 3.65, "axial_b_MHz": {"HSE06": -4.68, "DD-PBE0": -4.89, "r²SCAN": -5.8, "PBEsol": -6.69}, "principal_values_in_HSE06_MHz": [-13.2, 0.93, 0.82], "axis_of_b_in_HSE06": "-0.03 -0.10 0.99", "quadrupole_coupling_eQVzz/h_MHz": {"HSE06": 1.11, "DD-PBE0": 1.08, "r²SCAN": 1.0, "PBEsol": 0.87}, "η_in_HSE06": 0.84}], "agreement_between_methods": {"about": "Each is against HSE06. The overlap is 1 − Σ|s − s′|/Σ(|s| + |s′|) over all atoms, and is 1 where their spins are the same. The counts and the mean are over the shells above that have a principal value of 5 MHz or more in HSE06, and the mean is of the changes' sizes, in the principal value whose axis lies nearest to that of HSE06's largest. DD-PBE0 has nearly HSE06's share of exact exchange in this host, so their agreement is little test.", "DD-PBE0": {"overlap_of_the_atoms'_spins": 0.98, "shells_with_the_same_sign_of_a": "6 of 6", "same_strongest_shell": true, "mean_change_in_the_largest_principal_value_percent": 3}, "r²SCAN": {"overlap_of_the_atoms'_spins": 0.92, "shells_with_the_same_sign_of_a": "6 of 6", "same_strongest_shell": true, "mean_change_in_the_largest_principal_value_percent": 17}, "PBEsol": {"overlap_of_the_atoms'_spins": 0.79, "shells_with_the_same_sign_of_a": "6 of 6", "same_strongest_shell": true, "mean_change_in_the_largest_principal_value_percent": 17}}, "host_crystal": {"space_group": "P2_1/c", "primitive_cell_Å": ["5.1534 0.0000 -0.0098", "0.0000 5.2249 0.0000", "-0.8617 0.0000 5.2606"], "supercell_matrix": [[-1, -2, -1], [1, -2, 1], [-2, 1, 1]], "nearest_image_Å": 12.5}, "run_times": ["a rough start in PBEsol or PBEsol+U, an HSE06 relaxation, and the couplings in HSE06 and then in the three other methods, in VASP (145 atoms): 11,191 s on 16 vCPUs (AMD EPYC)."]}